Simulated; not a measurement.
{"formula": "PS5Cl", "space_group": "P1", "property": "orbital make-up of the electronic states", "method": {"name": "r²SCAN+rVV10, with Löwdin's projections of the states", "program": "our DFT code", "known_error": "In our tests on 61 crystals, our DFT code and VASP agreed within 0.05 eV on a centre and 1 point on a share nine times in ten, but another choice of orbitals often changes a share by 10 to 60% of itself, and typically moves a centre by 0.1 eV, or by 0.3 for an early metal's d and 0.7 for a metal's p."}, "notes": ["Our DFT code projects the states on free atoms' orbitals, made orthogonal by Löwdin's method, and our own script averages over energy, so counts and shares are approximate.", "A shell's centre is the mean energy of the middle 80% of its filled states, over all its element's atoms, and its marks are the means around their 10% and 90% points. Its count includes its share of the bonds, so a formally empty shell has one too.", "Energies are from the valence-band top, and states are counted down to −17 eV. A shell may have gaps between its marks, so its centre is a mean and needn't be a level. Weight in a distant band can pull a mark far out, and the centre too.", "The shares of the highest filled and the lowest empty state are means over any states that are degenerate with them. Those within 0.3 eV can differ, since a flatter band nearby can outweigh that state.", "The rest of the states lies in shells that aren't named, such as most elements' outer s, or in no orbital, as between the atoms.", "The remaining notes are on the crystal's structure and ground state.", "The gap in r²SCAN+rVV10 is typically 20 to 30% too narrow, by our tests."], "structure": {"cell": {"a": 5.402, "b": 6.107, "c": 6.75, "alpha": 102.29, "beta": 106.08, "gamma": 113.05}, "sites": [["P", "1a", 0, 0, 0], ["S", "1a", 0.1281, -0.0052, 0.7619], ["S", "1a", 0.2666, 0.0123, 0.3049], ["S", "1a", 0.3924, 0.5764, 0.6112], ["S", "1a", 0.5734, 0.3939, 0.4517], ["S", "1a", 0.6101, 0.6705, 0.9425], ["Cl", "1a", 0.925, 0.3029, 0.087]], "relaxed_in": "r²SCAN+rVV10", "starting_structure": "a calculated one from the Alexandria database"}, "values": {"filled_shells": {"P 3p": {"electrons_per_atom": 2.7, "centre_eV": null, "lower_mark_eV": null, "upper_mark_eV": -2.2}, "S 3p": {"electrons_per_atom": 4.2, "centre_eV": -2.82, "lower_mark_eV": -7.8, "upper_mark_eV": -0.4}, "Cl 3p": {"electrons_per_atom": 5.2, "centre_eV": -3.42, "lower_mark_eV": -6.5, "upper_mark_eV": -1.6}}, "shares_within_0.3_eV_of_the_valence_band_top_percent": {"S 3p": 90, "Cl 3p": 4, "P 3p": 2, "the rest": 4}, "shares_within_0.3_eV_of_the_conduction_band_bottom_percent": {"S 3p": 62, "P 3p": 8, "Cl 3p": 6, "the rest": 24}, "shares_of_the_highest_filled_state_percent": {"S 3p": 90, "Cl 3p": 4, "P 3p": 1, "the rest": 5}, "shares_of_the_lowest_empty_state_percent": {"S 3p": 60, "P 3p": 10, "Cl 3p": 6, "the rest": 24}}, "ground_state": {"method": "r²SCAN+rVV10", "program": "our DFT code", "energy_above_hull_meV_per_atom": 30, "magnetic_order": "none"}, "notes_on_the_results": {"notes": ["Part of P 3p lies far down, among the s bands, which pull its lower mark down to −14.2 eV, and can pull its centre too, which comes out at −7.23 eV, so neither is given as a value."]}, "run_times": {"this_property": ["Our DFT code, r²SCAN+rVV10 single point with density of states (7 atoms, 120 k-points, 1,188-point k-mesh for the density of states): 40 s on 16 vCPUs (Intel Xeon)."]}}